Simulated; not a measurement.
{"step": "Ru(CH3C(CH)C(CH2)CH3)* → Ru* + CH3C(CH)C(CH2)CH3*", "face": "Ru(0001)", "about": "Part of a network of reactions for the thermal atomic layer deposition of Ru on itself. The slab was cut from the crystal at rev-vdW-DF2's lattice (a = 2.711, c = 4.276 Å), and is 6.4 Å thick, with its lowest 50% of atoms held. In rev-vdW-DF2's tests of this slab with Cl, CO and an adatom, a finer k-mesh than the energies' moved an energy of adsorption by up to 0.01 eV (0.5%), a wider cell (where the site was the same) by 0.01 eV (0.6%), and more held layers by 0.07 eV (3.3%), where the percentages are of those energies' mean size.", "method": "Plane-wave PAW DFT in our DFT code. rev-vdW-DF2 made the structures and vibrations, from starts that learned potentials proposed, and r²SCAN+rVV10, optB88-vdW and RPBE are single points on those structures. optB88-vdW is close kin to rev-vdW-DF2, so their agreement shows little, and RPBE has no dispersion, so it binds large fragments too weakly. A star marks what is adsorbed. Each fragment is alone in its cell on a clean face, where a film that grows is crowded and rough. Energies are electronic, with no zero-point energy unless they say so. The slab is Ru64, with its lowest 32 atoms held, in a cell of 1.02 nm² by 25 Å, with a dipole correction. Its k-mesh is 2×2 shifted for structures and 3×3 shifted for energies, which are extrapolated from a Gaussian smearing of 0.2 eV. Each energy had a search for lower electronic states. rev-vdW-DF2's also tested for a magnet, and the other methods have spin only where it found one. Wavenumbers are with the slab held still, so by the reduced mass the stretch of a bond to one of its atoms is too low, by up to about half where that atom is much the lighter. Reactants and products are each at their lowest found, and apart, from runs that aren't among those timed here. Atoms count as bonded within 1.22 times the sum of their covalent radii plus 0.1 Å, and hollows of different stacking aren't told apart.", "search": "The learned potential PET-MAD began 32 scans, and refined the lowest, which it also tried at 24 other places. Another learned potential climbed from 32 copies of the lowest tops. DFT tried 1 of the lowest paths, and a lower one may exist. Moves between sites and conformers are taken to be faster than the step. One calculator jumped between all these structures, which is the likely cause of any warning on its trajectory's energy.", "known_errors": ["Against 15 barriers of small molecules on Ru, Rh, Ir and NiAl, derived from measurements (three are those of functionals that match molecular beams, one of them RPBE), the mean absolute error was 0.41 eV (46% of the mean size) in rev-vdW-DF2, 0.50 (55%) in r²SCAN+rVV10, 0.35 (39%) in optB88-vdW and 0.16 (18%) in RPBE. On average rev-vdW-DF2 put the 7 from the gas 0.56 eV (77%) too low, the 5 splittings on the surface 0.29 eV (31%) too low and the 3 recombinations 0.28 eV (22%) too high. In rev-vdW-DF2, 29 differences between them of over 0.2 eV (0.87 on average) were 58% off, and 86% had the right sign. So rev-vdW-DF2 missed our pass mark (0.2 eV and 25%, with differences under 50% off and 85% right in sign). RPBE met it. Trends between faces are barely tested. No measured case had a halogen, a precursor or a large ligand, or was on Mo or a silicide.", "In all 26 whole reactions that were checked against tabulated enthalpies (of metal halides, carbonyls and RuO₄), all four methods put the way from the gaseous precursor to the film too far uphill, by a mean 1.6 to 1.9 eV a molecule (47% to 57% of the mean size). Their spread doesn't show this error, and how it's shared among the steps is unknown.", "A random 162 steps were searched again on PET-MAD alone, about three times as hard and from another seed. In rev-vdW-DF2 its top was over 0.1 eV lower (about 14% of a typical barrier) in 24, and that much higher in 11. Only 10 of the lower ones were converged saddles that lead to the products, and those were at most 0.5 eV lower.", "As a test of the program alone, VASP made r²SCAN+rVV10 single points on the same structures for 1099 steps of smaller fragments without spin. Its barriers differed from our DFT code's by a mean 0.004 eV (0.6% of their mean size), and by at most 0.03."], "outcome": "The top is a saddle that was converged on DFT's forces, with a negative curvature along its mode. DFT relaxations from its two sides gave the structures before and after it. Those could stop at 0.05 eV/Å, so either may be a shelf and no true minimum.", "top_above_the_reactants_eV": {"rev-vdW-DF2": 0.23, "r²SCAN+rVV10": 0.22, "optB88-vdW": 0.27, "RPBE": 0.51, "range": "0.29 eV, 94% of their mean size (0.05 eV without RPBE)"}, "reaction_energy_eV": {"rev-vdW-DF2": -0.36, "r²SCAN+rVV10": -0.39, "optB88-vdW": -0.26, "RPBE": -0.15, "range": "0.24 eV, 83% of their mean size (0.13 eV without RPBE)", "signs": "agree"}, "rates": {"about": "By transition-state theory, at kT/h over the highest in free energy of the top and the two sides, with no tunnelling, diffusion or count of equivalent paths. Where two fragments meet, a constant is per site, and is to be multiplied by both coverages. The adsorbate's atoms vibrate harmonically on a rigid slab, with imaginary modes and those under 50 cm⁻¹ raised to that, which understates the entropy of what is loosely bound.", "°C": [200, 300, 400], "forward": {"rev-vdW-DF2_zero_point_change_to_the_top_eV": -0.05, "rev-vdW-DF2_prefactor_over_the_top_at_300_°C_per_s": "2.5e+12", "log10_rate_constant_per_s": {"rev-vdW-DF2": [10.5, 10.8, 11.1], "r²SCAN+rVV10": [10.5, 10.9, 11.1], "optB88-vdW": [9.9, 10.4, 10.7], "RPBE": [7.5, 8.3, 9.0], "range": [3.0, 2.6, 2.1], "range_without_RPBE": [0.6, 0.5, 0.4]}}, "backward": {"rev-vdW-DF2_zero_point_change_to_the_top_eV": -0.02, "rev-vdW-DF2_prefactor_over_the_top_at_300_°C_per_s": "4.4e+12", "log10_rate_constant_per_s": {"rev-vdW-DF2": [6.6, 7.7, 8.4], "r²SCAN+rVV10": [6.4, 7.5, 8.3], "optB88-vdW": [7.1, 8.1, 8.8], "RPBE": [5.8, 7.0, 7.9], "range": [1.3, 1.1, 0.9], "range_without_RPBE": [0.7, 0.6, 0.5]}}}, "in_rev-vdW-DF2": {"apart": {"Ru(CH3C(CH)C(CH2)CH3)*": "Ru to 3 Ru; C to 3 Ru; H to 1 Ru; C to 1 Ru", "Ru*": "Ru to 3 Ru", "CH3C(CH)C(CH2)CH3*": "C to 3 Ru; H to 1 Ru (×2); C to 1 Ru (×2); C to 2 Ru"}, "along_the_path": {"before": {"eV_against_the_top_on_the_structures_mesh": -0.13, "parting_Ru1–C10_Å": 2.07, "bonded": "Ru to 4 Ru; C to 3 Ru; C to 1 Ru (×2)"}, "top": {"eV_against_the_top_on_the_structures_mesh": 0.0, "parting_Ru1–C10_Å": 2.23, "bonded": "Ru to 4 Ru; C to 3 Ru; C to 1 Ru (×3)"}, "after": {"eV_against_the_top_on_the_structures_mesh": -0.2, "parting_Ru1–C10_Å": 3.0, "bonded": "Ru to 3 Ru; C to 3 Ru; H to 1 Ru; C to 1 Ru (×3)"}}, "at_the_top": {"bonds_to_the_slab_Å": {"Ru1–Ru(s)": [2.32, 2.32, 2.72, 2.98], "C2–Ru(s)": [2.04, 2.16, 2.29], "C4–Ru(s)": [2.22], "C9–Ru(s)": [2.23], "C10–Ru(s)": [2.49]}, "own_bonds_Å": {"C2–H3": 1.15, "C2–C4": 1.45, "C4–C5": 1.52, "C4–C9": 1.5, "Ru1–C10": 2.23, "C9–C10": 1.46, "C9–C13": 1.52}, "bader_charge_e": -0.61, "bader_charges_e": {"Ru1": 0.06, "C2": -0.42, "C4": -0.07, "C5": 0.03, "C9": -0.07, "C10": -0.23, "C13": 0.01}, "work_function_eV": {"clean": 5.3, "with_it": 4.22}, "d_band_centre_of_the_bonded_atoms_when_clean_eV": -1.46, "largest_move_of_a_slab_atom_Å": 0.22, "wavenumbers_cm-1": "109i 86 108 128 132 188 195 207 233 286 309 330 348 378 423 480 539 570 623 694 745 840 923 957 968 988 999 1054 1149 1184 1257 1276 1335 1346 1353 1381 1419 1420 1441 2420 2769 2773 2899 2909 2982 2988 2994 3012", "structure_Å": "Ru1 0.00 0.00 1.72; C2 4.75 -0.25 1.49; H3 5.65 -0.81 1.94; C4 4.47 0.99 2.17; C5 5.47 1.51 3.19; H6 6.47 1.08 3.00; H7 5.57 2.60 3.16; H8 5.16 1.22 4.21; C9 3.07 1.50 2.27; C10 1.98 0.58 2.58; H11 1.27 1.02 3.32; H12 2.30 -0.45 2.81; C13 2.92 2.89 2.85; H14 3.58 3.64 2.34; H15 1.89 3.25 2.78; H16 3.23 2.91 3.91; Ru(s) 1.02 -1.17 0.00; Ru(s) -0.51 1.50 0.02; Ru(s) 2.22 1.31 0.22; Ru(s) -1.88 -1.08 0.08; Ru(s) 3.57 -1.08 0.04; Ru(s) 6.34 -1.04 0.05; Ru(s) 4.95 1.33 0.03"}}, "run_times": ["a search for a fragment's poses with the learned potential PET-MAD (80 atoms): 311 s on 16 vCPUs (AMD EPYC).", "a search for a step's saddles with the learned potential PET-MAD (80 atoms): 1,038 s on 16 vCPUs (AMD EPYC).", "rev-vdW-DF2 search for a saddle and its ends in our DFT code, with the learned potential PET-MAD choosing the steps (80 atoms): 371 s on 16 vCPUs (AMD EPYC).", "rev-vdW-DF2 relaxation of a slab in our DFT code (64 atoms): 29 s on 16 vCPUs (AMD EPYC).", "rev-vdW-DF2 single point on a slab in our DFT code, with a search for lower electronic states, 3 runs (64 to 80 atoms): 18 to 319 s each on 16 vCPUs (AMD EPYC).", "r²SCAN+rVV10 single point on a slab in our DFT code, with a search for lower electronic states, 2 runs (64 to 80 atoms): 115 to 135 s each on 16 vCPUs (AMD EPYC).", "optB88-vdW single point on a slab in our DFT code, with a search for lower electronic states, 2 runs (64 to 80 atoms): 35 to 57 s each on 16 vCPUs (AMD EPYC).", "RPBE single point on a slab in our DFT code, with a search for lower electronic states, 2 runs (64 to 80 atoms): 31 to 41 s each on 16 vCPUs (AMD EPYC).", "searches for saddles and their ends with a learned potential, and not DFT (80 atoms): 22 s on one shared H100.", "rev-vdW-DF2 force constants of an adsorbate by finite differences in our DFT code, 3 runs (80 atoms): 373 to 574 s each on 16 vCPUs (AMD EPYC)."]}